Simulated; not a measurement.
{"formula": "Ba2Sr2Sn15", "space_group": "R-3m", "property": "relaxed structure and formation energy", "method": {"name": "r²SCAN", "program": "dft", "known_error": "On alloys and other crystals with few anions or none in our tests, it missed measured formation enthalpies by 0.05 eV per atom and volumes by 1.5% on average. Its competing phases and elements may have used any of our builds. Put on one zero, their energies agreed within 0.13 meV per atom in nine of ten, but about one magnetic run in fifty ended in another state."}, "notes": ["The values with spin–orbit coupling rest on a further run, with no atom moved. All the others leave it out.", "The hull is built from a list of measured and predicted phases of these elements, in the same method. Most of those were relaxed by a learned potential and then loosely by DFT, which in a few left the potential's cell as it was.", "The states at the Fermi level are averaged over about 0.1 eV.", "A label such as Sn1 counts that element's sites, in the structure's order.", "The formation energy is relative to bcc Ba, fcc Sr (ferromagnetic in r²SCAN, unlike the real metal; the moments lower that metal by about 8 meV per Sr atom) and grey Sn.", "Our list of phases has no other structure of this formula, so none was compared.", "r²SCAN puts grey tin, the reference for Sn, about 0.1 eV per atom too far below white tin, the metal (against the real difference in Mehl et al., arXiv:2010.07168). So a metal's formation energy can be about 0.1 eV too high for each Sn atom, as our fit to measured intermetallics also finds, with a wide scatter. That changes its energy above the hull only where elemental Sn is a competing phase."], "structure": {"cell": {"a": 10.505, "c": 18.585}, "sites": [["Ba", "6c", 0, 0, 0.3494], ["Sr", "6c", 0, 0, 0.105], ["Sn", "9d", 0.5, 0, 0.5], ["Sn", "18f", 0.2904, 0, 0], ["Sn", "18h", 0.1646, 0.8354, 0.4608]], "relaxed_in": "r²SCAN", "before_relaxation": {"source": "a calculated one from the Alexandria database", "space_group": "R-3m", "cell": {"a": 10.901, "c": 17.401}, "sites": [["Ba", "6c", 0, 0, 0.3544], ["Sr", "6c", 0, 0, 0.106], ["Sn", "9d", 0.5, 0, 0.5], ["Sn", "18f", 0.2922, 0, 0], ["Sn", "18h", 0.1646, 0.8354, 0.4716]]}}, "values": {"formation_energy_eV_per_atom": -0.251, "energy_above_hull_meV_per_atom": 160, "cohesive_energy_eV_per_atom": 3.23, "band_gap_eV": 0.0, "states_at_fermi_level_per_eV_per_atom": 0.56, "unenhanced_sommerfeld_coefficient_mJ_per_K2_per_mol_of_atoms": 1.31, "density_g_per_cm3": 6.26, "volume_Å3_per_atom": 31.16, "magnetic_order": "none", "formation_energy_with_spin_orbit_eV_per_atom": -0.25, "band_gap_with_spin_orbit_eV": 0.0, "states_at_fermi_level_with_spin_orbit_per_eV_per_atom": 0.55, "dimensions_of_bonding": 3, "is_polar": false, "nearest_neighbours_Å": {"Sn–Sn": 3.05, "Sr–Sn": 3.24, "Ba–Sn": 3.64}, "neighbours": {"Ba": "18 Sn at 3.64 to 4.63 Å and 1 Sr at 4.54 Å", "Sr": "12 Sn (3 at 3.24, 3 at 3.60 and 6 at 3.62 Å), 1 Sr at 3.90 Å and 1 Ba at 4.54 Å", "Sn1": "8 Sn (4 at 3.14 and 4 at 3.47 Å) and 2 Sr at 3.24 Å", "Sn2": "6 Sn (2 at 3.05, 2 at 3.23 and 2 at 3.47 Å), 2 Sr at 3.62 Å and 2 Ba at 3.76 Å", "Sn3": "6 Sn (2 at 3.14, 2 at 3.23 and 2 at 3.33 Å), 1 Sr at 3.60 Å and 2 Ba at 3.64 and 4.07 Å [1 more Ba at 4.63 Å]"}, "lowest_mixture_of_other_formulas": [{"formula": "Sn", "share_of_atoms": 0.368}, {"formula": "BaSn2", "space_group": "P-3m1", "share_of_atoms": 0.316, "formation_energy_eV_per_atom": -0.696, "structure_is_from": "the Materials Project"}, {"formula": "SrSn2", "space_group": "P6_3mc", "share_of_atoms": 0.316, "formation_energy_eV_per_atom": -0.604, "structure_is_by_analogy": true}], "energy_above_that_mixture_meV_per_atom": 160}, "notes_on_the_results": {"notes": ["DFT reaches this structure both by itself and after a learned potential has taken the relaxation's first steps. No distortion of lower symmetry was looked for, except any that an order of spins or orbitals brings, so the crystal may be unstable against one.", "No lower state came from starting with parallel or opposed spins."]}, "run_times": {"relaxation_and_ground_state": ["The learned potential PET-MAD, first guess at the structure, which DFT may not use (19 atoms): 12 s on 4 vCPUs (AMD EPYC).", "r²SCAN single point, 3 runs (19 atoms): from 25 s (4×4×4 k-mesh, light settings) to 36 s (3×3×3 k-mesh, spin-polarised) on 4 vCPUs (Intel Xeon), summing to 91 s.", "r²SCAN single point, 8 runs: from 11 s to 40 s (both of those: 19 atoms, 4×4×4 k-mesh, spin-polarised, light settings) on 16 vCPUs (Intel Xeon), summing to 3.5 min.", "r²SCAN relaxation, 5 runs (19 atoms): from 17 s (32 k-points, 4 steps) to 64 s (175 k-points, 6 steps) on 16 vCPUs (Intel Xeon), summing to 2.6 min.", "r²SCAN single point with band energies (19 atoms, 80 k-points, bands at 50 k-points): 34 s on 16 vCPUs (Intel Xeon).", "r²SCAN single point with density of states (19 atoms, 50 k-points, 400-point k-mesh for the density of states): 26 s on 16 vCPUs (Intel Xeon).", "r²SCAN+SOC single point with density of states (19 atoms, 50 k-points, 400-point k-mesh for the density of states): 73 s on 16 vCPUs (Intel Xeon).", "Together these used 2.3 vCPU-hours."]}}